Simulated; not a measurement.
{"formula": "Mg2SnSiAs4", "space_group": "I-4", "property": "point defect", "of": {"defect": "Al on Sn's site"}, "method": {"name": "HSE06 supercell at one k-point, with the atoms held where r²SCAN+rVV10 left them after a search in PBEsol, and corrected for its size", "program": "VASP 6.6.1, with our DFT code for the band gap and the permittivities, and pydefect 0.10.1 for the correction"}, "notes": ["Charges from +1 to −1 were calculated, in a supercell of 48 atoms whose images lie 11.0 Å apart. There, at one mean-value k-point, away from Γ, VASP relaxed nine defect structures with PBEsol, and then, with r²SCAN+rVV10, the best at each charge that the defect held. A relaxation stops, often at its first step in the second functional, once it is predicted to gain under 4 meV more in the first or 8 meV in the second, and that gain is counted. One that runs out of steps may have up to 50 meV left. The size correction (after Kumagai and Oba) uses a static permittivity of 11.3 to 11.8 by axis.", "Only the nearest neighbours are listed, so longer bonds may be left out.", "A shallow level's depth isn't the hybrid's own, since the model takes its mass and permittivity from the study in r²SCAN.", "The remaining notes are on the crystal's structure and ground state.", "The gap in r²SCAN+rVV10 is typically 20 to 30% too narrow, by our tests."], "caution": "Some of these results are doubtful; see the notes after them.", "values": {"host_band_gap_eV": 1.89, "stable_charges": [0, -1], "transition_levels": [{"charges": "0/-1", "above_valence_band_eV": 0.04, "below_conduction_band_eV": 1.85, "kind": "shallow acceptor"}]}, "structure": {"cell": {"a": 5.979, "c": 11.294}, "sites": [["Mg", "2a", 0, 0, 0], ["Mg", "2c", 0, 0.5, 0.25], ["Sn", "2b", 0, 0, 0.5], ["Si", "2d", 0, 0.5, 0.75], ["As", "8g", 0.2297, 0.268, 0.8665]], "relaxed_in": "r²SCAN+rVV10", "starting_structure": "a calculated one from the Open Quantum Materials Database"}, "ground_state": {"method": "r²SCAN+rVV10", "program": "our DFT code", "energy_above_hull_meV_per_atom": 3, "magnetic_order": "none"}, "notes_on_the_results": {"notes": ["VASP then ran HSE06 on three of the defect's structures and on the perfect cell, with the atoms held. Those are the states that were stable in r²SCAN or might become so, and the hybrid hasn't tested any other charge. The valence-band top is the perfect cell's highest level, moved by r²SCAN's step from its k-point to the true top, and the gap of 1.9 eV is HSE06's by our DFT code. These values leave out spin–orbit coupling, which narrows the ground state's gap by 0.06 eV.", "As the Fermi level rises through the gap, the defect's charge goes from 0 to −1. (0/−1) is shallow: no deeper state of its hole was found, and a hydrogen-like model with a calculated band mass of 0.41 free-electron masses binds it by roughly 0.042 eV. No positive state was found to be stable in the gap (though +1 misses by under 0.01 eV).", "Counting from the valence-band top, the study from r²SCAN+rVV10's energies, in the same gap, has (0/−1) shallow, about 0.042 eV from the valence-band top by a hydrogen-like model.", "At a charge of −1, it has 4 As at 2.46 Å, where Sn had 4 As at 2.61 Å.", "In HSE06 some of the charge is in a band at a charge of 0, so that state is left out.", "These further numbers aren't settled. A state at a charge of 0 isn't counted, since some of the charge is in a band. If it is counted, then by HSE06's own states, at +1, 0 and −1, (0/−1) lies 0.13 eV above the valence-band top. The energy of so spread a hole depends on the cell. At its one k-point, the perfect crystal's highest filled level lies 0.20 eV below the valence-band top, and the hole gains up to 0.11 eV by exchange with itself."], "on_the_method": {"known_error": "Only two deep acceptors' levels were checked, which were 0.06 and 0.13 eV deeper than measured."}}, "run_times": {"this_property": ["Our DFT code, r²SCAN single point, 2 runs (8 atoms): 8 s (4×4×4 k-mesh) and 13 s (200 k-points) on 4 vCPUs (AMD EPYC).", "Our DFT code, r²SCAN single point with band energies, 2 runs (8 atoms, 4×4×4 k-mesh): 10 s (bands at 18 k-points) and 19 s (bands at 62 k-points) on 4 vCPUs (AMD EPYC).", "Our DFT code, HSE06 single point with band energies (8 atoms, 4×4×4 k-mesh, bands at 3 k-points): 59 s on 16 vCPUs (AMD EPYC).", "Our DFT code, r²SCAN single point with band energies (8 atoms, 5×5×5 k-mesh, bands at 4 k-points): 9 s on 4 vCPUs (AMD EPYC).", "Our DFT code, r²SCAN DFPT Γ-point phonons, permittivity and Born charges with their ground state (8 atoms, 75 k-points, 7×7×7 k-mesh for the density and further k-points of its own for the field's response): 69 s on 16 vCPUs (AMD EPYC).", "pydefect, finite-size charge corrections, 11 runs: 2 s each on 4 vCPUs (AMD EPYC), summing to 22 s.", "Its runs, timed or not, include those on the perfect crystal, and the semilocal search for the defect's structures."]}}